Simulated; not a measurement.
{"formula": "Ag3MnBr2Cl6", "space_group": "C2/m", "property": "band gap", "method": {"name": "HSE06, without phonons or spin–orbit coupling", "program": "dft", "known_error": "In our tests on 44 magnetic insulators of 3d metals, HSE06 missed the measured gap, mostly an edge of absorption, by 0.7 eV on average, and was usually too wide."}, "notes": ["Whether the gap is direct is judged in the zone of the magnetic cell, which is twice as large as the crystal's primitive cell and folds its bands.", "HSE06 can hold up moments and open a false gap in a compound that is really a metal, as many with one d electron or a mixed valence are.", "The remaining notes are on the crystal's structure and ground state.", "r²SCAN+U+rVV10 can choose the wrong magnetic order, or give one to a crystal that really has none."], "caution": "The crystal's structure or ground state is in some doubt; see the notes after the results.", "values": {"band_gap_eV": 0.66, "gap_type": "indirect", "least_direct_gap_eV": 0.84, "sizes_of_the_largest_moments_within_atomic_spheres_μB": {"Mn": 3.77, "Ag": 0.33, "Br": 0.24, "Cl": 0.11}}, "structure": {"cell": {"a": 13.079, "b": 7.448, "c": 5.763, "beta": 87.8}, "sites": [["Ag", "2a", 0, 0, 0], ["Ag", "4f", 0.25, 0.25, 0.5], ["Mn", "2d", 0, 0.5, 0.5], ["Br", "4i", 0.1784, 0, 0.2212], ["Cl", "4i", 0.3659, 0, 0.7609], ["Cl", "8j", 0.0839, 0.2576, 0.7274]], "relaxed_in": "r²SCAN+U+rVV10 (U = 1.7 eV on Mn)", "starting_structure": "a calculated one from the Alexandria database"}, "ground_state": {"method": "r²SCAN+U+rVV10", "program": "dft", "energy_above_hull_meV_per_atom": 47, "band_gap_eV": 0.0, "magnetic_order": "antiferromagnetic", "kind_of_order_is_decided_in_this_method": false}, "notes_on_the_results": {"notes": ["The structure was relaxed as a metal's, since r²SCAN+U+rVV10 leaves it no gap.", "The remaining notes are on the crystal's structure and ground state.", "The crystal comes out as a metal with its U, which suits insulators: a U favours moments, and an order of charges or orbitals that would open a gap can be missed."]}, "run_times": {"this_property": ["HSE06 single point with band energies, 3 runs (24 atoms, 30 k-points, spin-polarised): from 81 s to 2.9 min (both of those: bands at 10 k-points) on 32 vCPUs, summing to 5.7 min.", "PBEsol+U single point, 2 runs (24 atoms, 6 k-points, spin-polarised): 18 s each on 4 vCPUs (Intel Xeon).", "PBEsol+U search for the lowest filling of the orbitals (24 atoms, 6 k-points, spin-polarised, light settings): 33 s on 4 vCPUs (AMD EPYC).", "Together these used 3.1 vCPU-hours."]}}